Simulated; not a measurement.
{"fragment": "Al(N(CH3)3)", "formula": "AlC3H9N", "face": "Rh(111)", "about": "Part of a network of reactions for the thermal atomic layer deposition of Rh on itself. The slab was cut from the crystal at rev-vdW-DF2's lattice (a = 3.811 Å), and is 6.6 Å thick, with its lowest 50% of atoms held. In rev-vdW-DF2's tests of this slab with Cl, CO and an adatom, a finer k-mesh than the energies' moved an energy of adsorption by up to 0.01 eV (0.6%), a wider cell (where the site was the same) by 0.04 eV (2.1%), and more held layers by 0.06 eV (3.0%), where the percentages are of those energies' mean size. The clean slab has no moment in rev-vdW-DF2, but r²SCAN+rVV10 has a magnetic state that is 3 meV an atom lower, which isn't used.", "method": "Plane-wave PAW DFT. rev-vdW-DF2 made the structures and vibrations, from starts that learned potentials proposed, and r²SCAN+rVV10, optB88-vdW and RPBE are single points on those structures. optB88-vdW is close kin to rev-vdW-DF2, so their agreement shows little, and RPBE has no dispersion, so it binds large fragments too weakly. A star marks what is adsorbed. Each fragment is alone in its cell on a clean face, where a film that grows is crowded and rough. Energies are electronic, with no zero-point energy unless they say so. The slab is Rh64, with its lowest 32 atoms held, in a cell of 1.01 nm² by 25 Å, with a dipole correction. Its k-mesh is 2×2 shifted for structures and 3×3 shifted for energies, which are extrapolated from a Gaussian smearing of 0.2 eV. Each energy had a search for lower electronic states. rev-vdW-DF2's also tested for a magnet, and the other methods have spin only where it found one. Free molecules and solids were relaxed in rev-vdW-DF2 too, in cells and meshes of their own, and each method has one cutoff for them and the slab. Atoms count as bonded within 1.22 times the sum of their covalent radii plus 0.1 Å, and hollows of different stacking aren't told apart. Wavenumbers are with the slab held still, so by the reduced mass the stretch of a bond to one of its atoms is too low, by up to about half where that atom is much the lighter.", "search": "The learned potential PET-MAD relaxed 112 starts, which were made by docking it at random sites. It then tried 96 changes to the lowest. Another learned potential relaxed 144 more starts. DFT relaxed 4 of the proposed structures.", "known_errors": ["Against 9 binding energies of H, O and small molecules on Ru, Rh and Ir, derived from measurements, the mean absolute error was 0.33 eV (29% of the mean size) in rev-vdW-DF2, 0.49 (43%) in r²SCAN+rVV10, 0.33 (29%) in optB88-vdW and 0.29 (25%) in RPBE. In rev-vdW-DF2, all of them were too strong. RPBE's error is mostly that of NH₃ and two alkanes, which it binds too weakly or not at all. In rev-vdW-DF2, 7 differences between them of over 0.2 eV (0.61 on average) were 25% off, and 100% had the right sign. So rev-vdW-DF2 missed our pass mark (0.2 eV and 25%, with differences under 50% off and 85% right in sign). Trends between faces are barely tested. No measured case had a halogen, a precursor or a large ligand, or was on Mo or a compound.", "In all 26 whole reactions that were checked against tabulated enthalpies (of metal halides, carbonyls and RuO₄), all four methods put the way from the gaseous precursor to the film too far uphill, by a mean 1.6 to 1.9 eV a molecule (47% to 57% of the mean size). Their spread doesn't show this error, and how it's shared among the steps is unknown.", "A random 75 early fragments were searched again, about three times as hard and from another seed. In rev-vdW-DF2 that found a state over 0.1 eV lower (3% of a mean formation energy) in 6 of them, by at most 0.8 eV. The larger ones among them had had about 50 to 65 starts on PET-MAD, where later ones have 112."], "formation_energy_eV": {"reaction": "Al(solid) + 3 CH4(g) + NH3(g) → Al(N(CH3)3)* + 3 H2(g)", "rev-vdW-DF2": -0.11, "r²SCAN+rVV10": 0.01, "optB88-vdW": -0.24, "RPBE": 1.41, "range": "1.65 eV, 373% of their mean size (0.25 eV without RPBE)", "signs": "differ, but only by RPBE's"}, "in_rev-vdW-DF2": {"bonded": "Al to 3 Rh", "bonds_to_the_slab_Å": {"Al1–Rh(s)": [2.37, 2.38, 2.38]}, "own_bonds_Å": {"Al1–N6": 2.01, "C2–N6": 1.49, "N6–C7": 1.49, "N6–C11": 1.49}, "bader_charge_e": 1.79, "bader_charges_e": {"Al1": 1.82, "C2": 0.27, "N6": -1.17, "C7": 0.27, "C11": 0.27}, "work_function_eV": {"clean": 5.43, "with_it": 3.09}, "d_band_centre_of_the_bonded_atoms_when_clean_eV": -1.77, "largest_move_of_a_slab_atom_Å": 0.11, "wavenumbers_cm-1": "33 40 49 142 142 145 229 242 244 274 275 404 406 407 541 790 978 980 1038 1081 1082 1221 1228 1229 1395 1395 1425 1431 1431 1435 1453 1453 1461 2930 2930 2934 3012 3012 3013 3035 3037 3037", "structure_Å": "Al1 0.00 0.00 1.73; C2 -1.22 0.74 4.20; H3 -1.25 0.77 5.30; H4 -2.11 0.20 3.82; H5 -1.23 1.76 3.79; N6 0.01 0.03 3.74; C7 1.22 0.76 4.20; H8 1.25 0.79 5.30; H9 2.11 0.24 3.82; H10 1.21 1.78 3.79; C11 0.02 -1.37 4.24; H12 0.02 -1.38 5.34; H13 0.91 -1.88 3.86; H14 -0.87 -1.90 3.86; Rh(s) -1.44 -0.82 0.03; Rh(s) 1.43 -0.82 0.03; Rh(s) -0.01 1.66 0.03"}, "run_times": ["a search for a fragment's poses with the learned potential PET-MAD (78 atoms): 647 s on 16 vCPUs (Intel Xeon).", "relaxations with a learned potential, and not DFT (78 atoms): 20 s on one shared H100.", "rev-vdW-DF2 relaxation of a slab, 5 runs (64 to 78 atoms): 27 to 538 s each on 16 vCPUs (AMD EPYC, Intel Xeon).", "rev-vdW-DF2 single point on a slab, with a search for lower electronic states, 3 runs (64 to 78 atoms): 18 to 486 s each on 16 vCPUs (AMD EPYC, Intel Xeon).", "r²SCAN+rVV10 single point on a slab, with a search for lower electronic states, 2 runs (64 to 78 atoms): 101 to 159 s each on 16 vCPUs (AMD EPYC).", "optB88-vdW single point on a slab, with a search for lower electronic states, 2 runs (64 to 78 atoms): 40 to 53 s each on 16 vCPUs (AMD EPYC).", "RPBE single point on a slab, with a search for lower electronic states, 2 runs (64 to 78 atoms): 29 to 38 s each on 16 vCPUs (AMD EPYC).", "rev-vdW-DF2 force constants of an adsorbate by finite differences in the DFT code, 3 runs (78 atoms): 452 to 2,999 s each on 16 vCPUs (AMD EPYC, Intel Xeon)."]}